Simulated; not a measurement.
{"material": "amorphous B₅₉H₂₇N₁₄ at 2.428 g/cm³", "nominal_atomic_percent": {"B": 59.0, "H": 27.0, "N": 14.0}, "how_its_cells_were_made": "Learned potentials (NEPs) cooled 6 melts of about 122 atoms (starting temperature 3000 to 3700 K) at 6.6 to 120 K/ps, at the stated density. Of several coolings of each, the amorphous one of lowest energy was annealed by the learned potential PET-MAD. The amorphous ones were 6 from NEP89. VASP, in r²SCAN+rVV10 without spin, then relaxed each glass's atoms at 0 K. Springs hindered gas molecules from forming while it was hot. The density is an input. So fast a quench leaves far more dangling bonds than a real film has, and the composition may really crystallise or unmix.", "caution": "Some of these results are doubtful; see the notes after them.", "cells": 6, "density": {"method": "It's an input.", "g_per_cm3": 2.43}, "pressure": {"method": "The static pressure at that density, in r²SCAN+rVV10 by our DFT code.", "known_error": "It was within 1.5 GPa of VASP's in 19 films. It depends on the quench, and isn't a prediction of a deposited film's stress.", "caution": "Some of these results are doubtful; see the notes after them.", "gpa": 20.8, "notes_on_the_results": {"caution": ["At this density the quenched network is strongly compressed, so the values below aren't those of a film that is free of stress."]}}, "thermal_conductivity": {"method": "Calculated by the harmonic theory of Allen and Feldman, in r²SCAN+rVV10 without spin, by our plane-wave PAW DFT code. That relaxed each cell's atoms again at its volume, to 0.003 eV/Å, and found its force constants by perturbation theory, at 500 eV and the k-point (¼, ¼, ¼). They were interpolated to 4×4×4 wavevectors, with the long-ranged forces of the Born charges. Those forces are left out in cells 1, 3, 5 and 6, and the levels there are smeared by 0.05 eV. A mode's diffusivity sums its couplings to the others by the heat flux, and we gave that sum's delta function a Gaussian's standard deviation of 2.2 to 2.3 meV, which is four spacings of the lower half of the modes. The modes have Bose–Einstein statistics, and the structure is frozen at every temperature. Anharmonicity, the long free paths of sound waves, any electrons' heat and a film's interfaces are left out.", "known_error": "It failed its check, and can read far too low. For 17 films of silicon nitride, silicon and carbon at room temperature, it gave a median 0.7 of the measured value, and 0.4 to 1.0 for eight in ten. It told them apart no better than one constant does. Hydrogenated silicon came out at a third of the measured value, and a bulk diamond-like carbon at under a tenth. Three carbon films read 0.8 to 1.5 at room temperature, and 0.4 to 0.9 at 100 K.", "numerical_tests": "In tests on ten networks' cells, more k-points moved the value at 300 K by 1% or less, and the Born charges' forces by up to 3%. Twice the atoms raised silicon's by 11%. VASP's force constants, with our own sum, agreed within about 1% in one cell.", "cautions": ["Some of these results are doubtful; see the notes after them."], "at_300_k_w_per_m_k": 1.5, "its_standard_error_over_the_cells": 0.008, "by_cell_at_300_k_w_per_m_k": {"1": 1.48, "2": 1.49, "3": 1.47, "4": 1.51, "5": 1.52, "6": 1.51}, "thermal_diffusivity_at_300_k_mm2_per_s": 0.588, "by_temperature_w_per_m_k": {"100 K": 0.439, "150 K": 0.767, "200 K": 1.06, "250 K": 1.3, "300 K": 1.5, "400 K": 1.78, "500 K": 1.95, "600 K": 2.06}, "notes_on_the_results": {"cautions": ["In cells 2, 3, 4 and 5, halving or doubling the Gaussian changes the value at 300 K by 11 to 14%.", "In every cell, halving or doubling the Gaussian changes the value at 100 K by 23 to 37%.", "Cell 1: Its response to a field was very uneven, or off by over 10% by the program's estimate, so it was run again without the field.", "Cell 3: Its response to a field was very uneven, or off by over 10% by the program's estimate, so it was run again without the field.", "Cell 5: Its response to a field was very uneven, or off by over 10% by the program's estimate, so it was run again without the field.", "Cell 6: Its response to a field was very uneven, or off by over 10% by the program's estimate, so it was run again without the field."]}}, "minimum_thermal_conductivity": {"method": "Cahill and Pohl's formula, for comparison, with the speeds of sound from Voigt's averages of VASP's r²SCAN+rVV10 elastic constants. For those a learned potential proposed how the ions follow a strain.", "known_error": "For 17 films, the value at 300 K was a median 0.75 of the measured one, and 0.55 to 1.5 for eight in ten. It told them apart no better than one constant does.", "longitudinal_and_transverse_speeds_km_per_s": [12.9, 7.41], "at_300_k_w_per_m_k": 2.0, "at_high_temperature_w_per_m_k": 4.7}, "thermodynamics": {"method": "Our harmonic sums over the same r²SCAN+rVV10 modes of our DFT code, at constant volume.", "known_error": "They weren't checked against measurements. They leave out anharmonicity, expansion, the glass transition and the configurational entropy.", "heat_capacity_j_per_g_k": {"100 K": 0.147, "150 K": 0.346, "200 K": 0.58, "250 K": 0.821, "300 K": 1.05, "400 K": 1.44, "500 K": 1.73, "600 K": 1.95}, "vibrational_entropy_at_300_k_j_per_k_and_mole_of_atoms": 5.23, "zero_point_energy_mev_per_atom": 183.0}, "vibrations": {"method": "Our sums over the same harmonic r²SCAN+rVV10 modes and Allen–Feldman diffusivities of our DFT code, with the cells pooled. A participation ratio is 1 where all atoms share a mode's energy equally.", "known_error": "They weren't checked against measurements. In four cells of various glasses, VASP's wavenumbers agreed within about 5 cm⁻¹ (root mean square). So small a cell describes the lowest band poorly, and overstates a localised mode's participation ratio.", "columns": ["per cent of the modes", "their mean diffusivity in mm²/s", "per cent of the conductivity at 300 K", "their mean participation ratio at Γ", "per cent of the infrared intensity at Γ, by the Born charges of cells 2 and 4"], "by_wavenumber_per_cm": {"0 to 200": [2.2, 2.118, 20.8, 0.24, 0.5], "200 to 400": [11.2, 0.817, 35.9, 0.38, 4.5], "400 to 600": [16.2, 0.528, 25.6, 0.4, 5.2], "600 to 800": [16.9, 0.34, 11.6, 0.38, 6.8], "800 to 1000": [17.3, 0.213, 4.6, 0.32, 10.1], "1000 to 1200": [15.0, 0.117, 1.3, 0.22, 18.7], "1200 to 1400": [8.9, 0.06, 0.2, 0.11, 19.2], "1400 to 1600": [2.5, 0.015, 0.0, 0.03, 4.2], "1600 to 1800": [0.8, 0.004, 0.0, 0.02, 0.8], "1800 to 2000": [0.3, 0.0, 0.0, 0.01, 0.0], "2000 to 2200": [0.7, 0.001, 0.0, 0.01, 0.4], "2200 to 2400": [0.5, 0.001, 0.0, 0.01, 5.6], "2400 to 2600": [1.1, 0.002, 0.0, 0.01, 4.5], "2600 to 2800": [1.8, 0.004, 0.0, 0.01, 6.7], "2800 to 3000": [0.7, 0.001, 0.0, 0.01, 1.4], "3000 to 3200": [0.8, 0.001, 0.0, 0.01, 2.4], "3200 to 3400": [2.0, 0.002, 0.0, 0.01, 7.6], "3400 to 3600": [1.0, 0.001, 0.0, 0.01, 1.3], "3600 to 3800": [0.2, 0.0, 0.0, 0.01, 0.2]}}, "notes_on_the_results": {"caution": ["Some or all of this glass's cells have partly unmixed, into domains about as wide as a cell. So the values can depend on the cell's size, and needn't be a uniform glass's."]}, "run_times": ["r²SCAN+rVV10 relaxation, perturbation theory with a field and Allen–Feldman sums in our DFT code, 6 runs (122 atoms): 394 to 496 s each on 16 vCPUs (AMD EPYC).", "r²SCAN+rVV10 relaxation, perturbation theory and Allen–Feldman sums in our DFT code, 4 runs (122 atoms): 266 to 375 s each on 16 vCPUs (AMD EPYC)."]}